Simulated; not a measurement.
{"material": "amorphous SiO₂/largely crystalline HfO₂ with an oxide layer of 75% Li and 25% Th", "family": "dipole layers between amorphous silica and largely crystalline hafnia", "design": {"dopant": "Th", "codopant": "Li", "share": 75}, "added_cations_1e14_per_cm2": {"Li": 5.44, "Th": 1.81}, "method": "Learned potentials made this structure. NEP89 quenched the two films, and PET-MAD relaxed them, and then, with every mass set to 25 u, melted the middle of the stack at 5000 K, held it at 3200 K for 4.5 ps, cooled it to 1400 K in 9 ps and then to 100 K, and relaxed it. r²SCAN at 500 eV (PAW, Γ point, dipole correction) then relaxed it for up to 12 steps, towards 0.12 eV/Å. Atoms tagged 0 stayed where the potentials put them, and those tagged 2 moved as one body. The undoped stacks' and crystalline oxides' values were calculated beforehand in the DFT code, with the same PAW files. A threshold shift is the vacuum step of a blank, which is the same stack with a layer of HfO₂, less this stack's.", "check_against_measurements": "This method missed its check: for six elements, differences between mean shifts were 0.32 V off, where 0.25 was allowed and predicting no change gives 0.44. That supports a large change's direction, and not its size. The other quantities are unchecked. No measured shift was compared for Li. No measured shift was compared for Th.", "limits": "There is no silicon channel, gate metal or fixed charge, and the layer was put at the interface by hand. The potentials have no explicit long-range electrostatics. PET-MAD's energies favour large dipoles more than r²SCAN's do, so it probably exaggerates differences between layers. The slab's free faces can set its gap. The melt's height is fixed by an assumed volume for each oxide, which the added thickness mostly repeats.", "note": "This is one small glass. Its step scatters from glass to glass by 0.6 to 1.2 V, depending on the layer, so only the mean of many is a prediction. A state's shares are as the DFT code divides it among the atoms, and another division would give other shares.", "zero_of_the_shifts": "The blank only adds HfO₂ to HfO₂, which should shift nothing, yet its vacuum step lies 0.26 ± 0.05 V from that of the stack with no layer, for an unknown cause. So the zero of these shifts is unsure by about that much, and those from the blank were mostly more negative than the measured ones.", "threshold_shift_of_all_cells_V": {"mean": -0.895, "standard_error": 0.072, "cells": 128, "mean_from_the_stack_with_no_layer": -0.631}, "r2SCAN": {"vacuum_step_hafnia_less_silica_eV": -0.159, "slab_gap_eV": 4.207, "highest_filled_state_shares": {"O": 0.94, "Si": 0.01, "Hf": 0.03, "Th": 0.01, "Li": 0.01}, "lowest_empty_state_shares": {"O": 0.63, "Si": 0.15, "Hf": 0.14, "Th": 0.02, "Li": 0.06}, "threshold_shift_V": -1.618, "largest_force_left_eV_per_angstrom": 0.077, "dopants": {"Li": {"effective_coordination_number": 3.24, "oxygen_bond_angstrom": 1.992, "share_of_its_oxygens_on_Si": 0.65, "share_of_its_oxygens_on_Hf": 0.65}, "Th": {"effective_coordination_number": 6.64, "oxygen_bond_angstrom": 2.411, "share_of_its_oxygens_on_Si": 0.33, "share_of_its_oxygens_on_Hf": 0.83}}, "Si_O_Si_bridges": 39, "oxygens_on_one_Si": 18, "O_O_bonds": 0}, "structure_from_the_learned_potentials": {"cell_angstrom": [10.5, 10.5, 28.0], "elements": "O O Si O Si Si Si O O O O Si O O O O O O O Si O Si O Si O Si Si O O Si O Si O O O O O Si O O Si O Si Si O O Si O O O O Si Si O O O Si O Si O O O O O O O O Si O Si Si O O O O O Hf O O Hf Hf Hf O O Hf O O O O O Hf O O Hf Hf Hf Hf O O O O O Hf O Hf O O O Hf O O O O O O O Hf Hf Hf Hf Hf O Hf Hf O O O O O O Hf O O Hf O O O Hf O O Hf O O O O Th O O Li Li Th O O O Li Li O Li Li", "tags": "101011100100100101101010100100100100001110111010000001001110011101100010112121111111211222211212121111211221211222221111112121111111211112211111111111111111111", "positions_angstrom": [[3.595, 1.256, 9.865], [4.858, 1.587, 7.517], [5.125, 7.04, 9.395], [4.294, 5.002, 6.596], [2.68, 3.137, 12.68], [10.135, 7.464, 11.636], [6.372, 2.74, 15.596], [9.667, 4.363, 6.0], [8.791, 8.791, 8.143], [1.124, 3.081, 12.167], [9.619, 6.216, 7.663], [8.195, 3.984, 6.621], [4.524, 6.281, 10.645], [8.882, 0.385, 5.049], [7.023, 5.058, 6.265], [9.515, 3.526, 10.608], [2.601, 3.229, 5.784], [3.226, 1.539, 12.437], [6.9, 4.288, 10.544], [2.325, 1.642, 5.885], [5.164, 3.68, 16.286], [7.65, 1.052, 5.895], [6.111, 1.352, 16.487], [9.894, 7.629, 8.4], [5.072, 10.325, 11.658], [5.708, 5.776, 6.852], [1.197, 8.036, 6.124], [10.209, 7.622, 9.982], [0.794, 8.129, 7.721], [0.125, 5.529, 6.57], [5.865, 8.435, 9.843], [8.999, 10.402, 8.149], [2.305, 1.253, 7.488], [3.554, 7.87, 13.021], [0.942, 1.291, 5.142], [7.701, 0.554, 7.447], [5.988, 5.991, 8.44], [3.509, 1.893, 8.395], [7.597, 1.884, 10.118], [0.432, 1.295, 14.805], [2.263, 8.698, 12.595], [0.524, 9.231, 5.271], [6.184, 9.151, 11.288], [3.618, 0.454, 11.276], [3.616, 4.279, 12.034], [8.339, 3.732, 8.218], [9.933, 6.188, 15.502], [3.242, 3.494, 8.404], [4.696, 9.592, 6.961], [5.389, 7.23, 6.191], [7.774, 2.646, 5.842], [4.857, 0.524, 6.26], [4.173, 8.086, 6.868], [1.236, 7.619, 11.897], [3.883, 7.493, 8.362], [3.593, 0.827, 5.276], [8.04, 3.468, 9.842], [2.956, 0.981, 18.418], [8.509, 0.741, 10.802], [1.544, 5.079, 7.23], [6.196, 0.616, 5.361], [9.533, 1.259, 11.945], [9.286, 8.454, 12.612], [9.485, 0.226, 9.628], [0.556, 6.672, 5.503], [7.529, 10.051, 11.266], [6.308, 7.974, 12.373], [10.387, 0.167, 5.629], [2.803, 8.039, 6.008], [2.924, 4.26, 6.999], [10.003, 2.871, 12.022], [10.269, 0.291, 7.239], [5.041, 2.774, 19.61], [8.497, 1.002, 20.155], [6.104, 4.541, 21.128], [7.788, 3.557, 15.959], [1.829, 6.287, 22.104], [5.046, 6.287, 19.67], [0.028, 4.692, 15.313], [3.572, 8.096, 16.298], [7.83, 6.741, 13.057], [6.465, 9.798, 16.237], [0.142, 7.554, 15.048], [8.469, 8.091, 20.131], [9.514, 1.038, 21.882], [7.625, 2.821, 18.556], [2.028, 9.587, 16.47], [6.102, 1.04, 21.135], [8.3, 2.788, 22.229], [3.159, 8.039, 22.066], [6.992, 6.293, 20.509], [1.663, 9.675, 13.705], [2.833, 3.218, 14.284], [1.829, 9.784, 22.108], [4.11, 8.046, 20.215], [6.992, 2.79, 20.51], [1.525, 2.752, 18.415], [8.298, 6.283, 22.225], [7.313, 9.869, 14.462], [8.721, 0.982, 16.053], [10.004, 2.836, 17.387], [2.415, 6.305, 16.556], [9.516, 4.539, 21.869], [5.485, 7.978, 16.657], [9.629, 2.824, 15.27], [3.155, 1.037, 22.055], [0.078, 2.781, 21.166], [3.152, 8.123, 18.293], [6.992, 9.791, 20.513], [8.512, 4.548, 20.15], [2.578, 6.286, 20.211], [8.298, 9.785, 22.235], [0.077, 6.286, 21.169], [0.076, 9.784, 21.177], [6.102, 8.04, 21.136], [0.789, 4.534, 22.942], [4.075, 4.543, 20.185], [4.031, 1.004, 20.177], [9.018, 8.07, 18.133], [8.91, 4.479, 18.17], [3.334, 4.432, 16.012], [8.395, 6.262, 14.883], [9.514, 8.039, 21.878], [1.58, 6.23, 18.392], [3.157, 4.54, 22.054], [3.081, 4.503, 18.274], [4.404, 9.901, 15.436], [2.559, 9.724, 20.262], [0.458, 1.055, 18.875], [8.135, 8.42, 16.372], [4.491, 6.059, 12.778], [5.043, 9.788, 19.673], [0.789, 1.039, 22.951], [9.018, 1.018, 18.074], [6.358, 5.445, 13.034], [2.202, 2.729, 16.562], [7.67, 6.237, 18.463], [1.828, 2.786, 22.102], [0.788, 8.033, 22.949], [7.525, 9.898, 18.393], [1.512, 9.805, 18.411], [10.056, 9.76, 17.477], [0.448, 4.594, 18.816], [2.573, 2.831, 20.246], [9.167, 3.337, 13.32], [2.645, 0.864, 15.126], [9.336, 6.089, 11.925], [6.256, 2.429, 14.036], [1.9, 8.244, 9.791], [7.041, 3.667, 12.817], [9.654, 9.634, 14.87], [9.83, 6.258, 17.177], [0.544, 7.926, 18.808], [4.035, 5.779, 14.679], [6.946, 6.767, 16.521], [5.646, 2.576, 17.868], [2.609, 9.662, 11.223], [6.349, 0.669, 13.496], [5.072, 4.408, 10.429]]}, "structure_after_r2SCAN": {"cell_angstrom": [10.5, 10.5, 28.0], "elements": "O O Si O Si Si Si O O O O Si O O O O O O O Si O Si O Si O Si Si O O Si O Si O O O O O Si O O Si O Si Si O O Si O O O O Si Si O O O Si O Si O O O O O O O O Si O Si Si O O O O O Hf O O Hf Hf Hf O O Hf O O O O O Hf O O Hf Hf Hf Hf O O O O O Hf O Hf O O O Hf O O O O O O O Hf Hf Hf Hf Hf O Hf Hf O O O O O O Hf O O Hf O O O Hf O O Hf O O O O Th O O Li Li Th O O O Li Li O Li Li", "tags": "101011100100100101101010100100100100001110111010000001001110011101100010112121111111211222211212121111211221211222221111112121111111211112211111111111111111111", "positions_angstrom": [[3.61, 1.249, 9.847], [4.858, 1.587, 7.517], [5.125, 7.05, 9.389], [4.294, 5.002, 6.596], [2.686, 3.153, 12.646], [10.122, 7.428, 11.613], [6.292, 2.765, 15.45], [9.667, 4.363, 6.0], [8.791, 8.791, 8.143], [1.134, 3.078, 12.129], [9.619, 6.216, 7.663], [8.195, 3.984, 6.621], [4.532, 6.314, 10.653], [8.882, 0.385, 5.049], [7.023, 5.058, 6.265], [9.583, 3.482, 10.531], [2.601, 3.229, 5.784], [3.247, 1.571, 12.39], [6.99, 4.332, 10.576], [2.325, 1.642, 5.885], [5.079, 3.696, 16.141], [7.65, 1.052, 5.895], [5.984, 1.351, 16.285], [9.894, 7.629, 8.4], [5.066, 10.324, 11.637], [5.708, 5.776, 6.852], [1.197, 8.036, 6.124], [10.209, 7.594, 9.964], [0.794, 8.129, 7.721], [0.125, 5.529, 6.57], [5.882, 8.444, 9.808], [8.999, 10.402, 8.149], [2.305, 1.253, 7.488], [3.492, 7.928, 13.033], [0.942, 1.291, 5.142], [7.701, 0.554, 7.447], [5.988, 5.991, 8.44], [3.509, 1.893, 8.395], [7.6, 1.904, 10.128], [0.375, 1.292, 14.754], [2.214, 8.75, 12.556], [0.524, 9.231, 5.271], [6.178, 9.151, 11.265], [3.618, 0.46, 11.258], [3.59, 4.332, 12.014], [8.339, 3.732, 8.218], [9.858, 6.167, 15.352], [3.242, 3.494, 8.404], [4.696, 9.592, 6.961], [5.389, 7.23, 6.191], [7.774, 2.646, 5.842], [4.857, 0.524, 6.26], [4.173, 8.086, 6.868], [1.219, 7.647, 11.855], [3.883, 7.493, 8.362], [3.593, 0.827, 5.276], [8.082, 3.473, 9.839], [2.845, 0.916, 18.134], [8.506, 0.744, 10.792], [1.544, 5.079, 7.23], [6.196, 0.616, 5.361], [9.552, 1.238, 11.923], [9.204, 8.423, 12.498], [9.486, 0.244, 9.617], [0.556, 6.672, 5.503], [7.514, 10.054, 11.211], [6.27, 7.955, 12.331], [10.387, 0.167, 5.629], [2.803, 8.039, 6.008], [2.924, 4.26, 6.999], [10.022, 2.854, 11.971], [10.269, 0.291, 7.239], [4.889, 2.738, 19.409], [8.346, 0.964, 19.956], [5.949, 4.507, 20.924], [7.709, 3.571, 15.849], [1.674, 6.253, 21.901], [4.91, 6.251, 19.471], [-0.057, 4.668, 15.188], [3.516, 7.981, 16.04], [7.79, 6.672, 12.944], [6.353, 9.776, 16.05], [0.037, 7.521, 14.835], [8.309, 8.062, 19.929], [9.359, 1.004, 21.679], [7.476, 2.774, 18.368], [1.909, 9.491, 16.264], [5.947, 1.006, 20.932], [8.145, 2.754, 22.026], [3.004, 8.005, 21.863], [6.837, 6.259, 20.306], [1.579, 9.759, 13.596], [2.836, 3.268, 14.235], [1.674, 9.75, 21.905], [3.958, 8.008, 20.008], [6.838, 2.756, 20.307], [1.34, 2.748, 18.274], [8.143, 6.249, 22.022], [7.222, 9.891, 14.292], [8.595, 0.987, 15.887], [9.872, 2.803, 17.264], [2.19, 6.266, 16.375], [9.361, 4.505, 21.666], [5.402, 7.94, 16.505], [9.565, 2.801, 15.159], [3.0, 1.003, 21.852], [-0.077, 2.747, 20.963], [3.019, 8.039, 18.084], [6.838, 9.757, 20.31], [8.347, 4.516, 19.946], [2.442, 6.257, 20.032], [8.143, 9.751, 22.032], [-0.078, 6.252, 20.966], [-0.079, 9.75, 20.974], [5.947, 8.007, 20.933], [0.634, 4.5, 22.739], [3.938, 4.517, 20.006], [3.878, 0.962, 19.965], [8.88, 8.054, 17.944], [8.746, 4.458, 17.974], [3.233, 4.466, 15.955], [8.302, 6.202, 14.761], [9.359, 8.005, 21.675], [1.428, 6.232, 18.219], [3.002, 4.506, 21.851], [2.97, 4.522, 18.108], [4.321, 9.85, 15.281], [2.422, 9.703, 20.055], [0.343, 1.006, 18.697], [8.034, 8.406, 16.164], [4.434, 6.105, 12.791], [4.9, 9.754, 19.461], [0.634, 1.005, 22.748], [8.894, 0.985, 17.908], [6.268, 5.427, 12.98], [2.054, 2.794, 16.448], [7.53, 6.213, 18.253], [1.673, 2.752, 21.899], [0.633, 7.999, 22.746], [7.396, 9.871, 18.187], [1.399, 9.743, 18.2], [9.94, 9.734, 17.275], [0.299, 4.583, 18.652], [2.433, 2.778, 20.047], [9.12, 3.335, 13.21], [2.59, 0.865, 15.171], [9.372, 6.031, 11.897], [6.206, 2.48, 13.882], [1.828, 8.258, 9.834], [7.028, 3.674, 12.683], [9.57, 9.646, 14.74], [9.728, 6.263, 17.016], [0.389, 7.917, 18.66], [4.032, 6.007, 14.749], [6.828, 6.718, 16.331], [5.515, 2.537, 17.689], [2.604, 9.676, 11.172], [6.259, 0.712, 13.373], [5.149, 4.463, 10.532]]}, "run_times": ["melt and quench of 2 cells with the learned potential PET-MAD, 64 runs (159 atoms): 2,558 to 6,768 s each on 4 vCPUs (AMD EPYC, Intel Xeon).", "r²SCAN relaxation, 128 runs (159 atoms): 116 to 1,027 s each on 16 vCPUs (AMD EPYC, Intel Xeon).", "HSE06 single point, 4 runs (159 atoms): 545 to 753 s each on 16 vCPUs (Intel Xeon)."]}